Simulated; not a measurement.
{"title": "First ligand exchange, on hydroxylated wurtzite ZnO(0001), with 5.6 bridging OH per nm²: GaEt₃ binds at O–H and loses Et as C₂H₆", "sort": "first ligand exchange", "process": "Steps of this sort occur in a precursor's half-cycle of atomic layer deposition. These molecules and this surface are one of many combinations that were calculated for comparison, and need not be a working process.", "equation": "O–H* + GaEt₃ → O–GaEt₂* + C₂H₆", "notation": "A star marks what is bound to the surface. Et is ethyl.", "surface": "hydroxylated wurtzite ZnO(0001), with 5.6 bridging OH per nm²", "molecules": ["GaEt₃, triethylgallium (TEGa)", "C₂H₆, ethane"], "series": [{"series": "on several surfaces: GaEt₃ binds at X–H and loses Et as C₂H₆", "what_changes": "the surface", "here": "hydroxylated wurtzite ZnO(0001), with 5.6 bridging OH per nm²"}, {"series": "on hydroxylated wurtzite ZnO(0001), with 5.6 bridging OH per nm²: MEt₃ binds at O–H and loses Et as C₂H₆", "what_changes": "the central atom M", "here": "Ga"}, {"series": "on hydroxylated wurtzite ZnO(0001), with 5.6 bridging OH per nm²: GaL₃ binds at O–H and loses L as HL", "what_changes": "the ligand L", "here": "Et"}, {"series": "on hydroxylated wurtzite ZnO(0001), with 5.6 bridging OH per nm²: GaEt₃ loses one Et after another, the first as it arrives from the gas", "what_changes": "the number of ligands already lost", "here": 0}], "method": {"slab": "The slab was cut from the bulk crystal, with 4 bilayers, of which the lowest 2 are held. It has one OH for every two top Zn, at places that were sought with the learned potential PET-MAD and ranked in r²SCAN+rVV10. Its back has H on half of the O, which fills its bands. The cell has r²SCAN+rVV10's own lattice constants. The slab is undoped, so the field of the crystal's spontaneous polarisation isn't screened by carriers. For this record DFT relaxed all but the 54 held atoms of the slab's 114 (Zn₄₈H₁₂O₅₄), in a periodic cell of 11.17 by 11.17 Å at 120° (1.08 nm²) that is 27.5 Å high.", "dft": "Plane-wave PAW DFT in our DFT code, with a cutoff of 540 eV (around which the plane waves fade out), the Γ point alone, Gaussian smearing of 0.01 eV and a dipole correction. Each gas is one molecule in a box, at the same cutoff. Structures were converged on r²SCAN+rVV10's own forces, to 0.03 eV/Å unless a doubt says otherwise, by our optimiser, in which a learned potential only chooses the next point. Each energy is then a single point with a search for lower electronic states, magnetic ones included. The values in HSE06-D3(BJ), rev-vdW-DF2 and RPBE are such single points on r²SCAN+rVV10's structures, and not those methods' own minima or saddles. RPBE has no dispersion term, so can put a state that dispersion binds, as it does a large adsorbed molecule, far too high.", "search": "Paths were searched with the potential PET-MAD (PET-MAD-S 1.6, learned from r²SCAN without spin), with D3(BJ) added. From 16 choices of reacting atoms it relaxed 262 poses with the bonds half made, tried to climb from 39 of them to saddles, and drove the bonds from 20 other starts, and found 51 paths, repeats included. The choices were of these sorts: at an OH bonded to three Zn, with that group's own hydrogen; at an OH bonded to three Zn, with the proton of a neighbour, an OH bonded to three Zn; at an O atom bonded to four Zn, with the proton of a neighbour, an OH bonded to three Zn; at an OH bonded to three Zn, with that group's own hydrogen, from a start that also touches an O atom bonded to four Zn; at an OH bonded to three Zn, with that group's own hydrogen, from a start that also touches an OH bonded to three Zn. A second learned potential made 192 further searches for saddles and relaxed 200 poses of the adsorbed gas. 10 of the lowest paths were then tried in DFT. The record gives one that runs downhill from the gas if there is one, and otherwise the lowest, preferring those without side reactions. Each saddle has a negative curvature in DFT, and was followed down on both sides. A lower path, or another reaction altogether, may exist. Any barrier between the gas and the path's start wasn't searched for in DFT.", "zero_point_terms": "They are harmonic, from the vibrations of 16 atoms at and around the reacting bonds, with all the others held. Each is for r²SCAN+rVV10's own states, and needn't suit a method whose value is between others. None is given for a value whose free molecule isn't wholly among those atoms.", "warnings": "The optimiser's points go through the program's interface for dynamics, which can warn of a trajectory's energy whenever the search jumps to an unrelated structure. A real change of electronic state at a given structure shows against its single point, and is then listed as a doubt."}, "known_errors": ["This sort of step missed our check against measurements. Against 4 measured apparent activation energies, of silanes with silica's OH and of water with Al–CH₃, with zero-point terms added, r²SCAN+rVV10 was off by 0.27 eV on average (31% of their mean size), and too low in 2. On the same structures the error was 0.26 eV (30%) in HSE06-D3(BJ), 0.28 eV (33%) in rev-vdW-DF2, 0.48 eV (56%) in RPBE. Of 5 differences over 0.3 eV between those cases, r²SCAN+rVV10 had the right sign in 3, and was off by 0.45 eV (55%) on average. One reference was measured in supercritical CO₂, and one is our slope through two measured rates. No barrier of a metal precursor, or on a nitride, was checked. As a rough test of energies, one molecule's ligand exchanges in r²SCAN+rVV10 released this share of a whole cycle's measured heat, which includes the film's condensation: 72% for Al₂O₃.", "In 97 random steps of this kind, searched with one potential, a second search with twice the tries found a path more than 0.1 eV lower, or one with no barrier, in 16, where barriers averaged 0.9 eV. Three slower ones hadn't ended, and neither search can find a mechanism that wasn't among its routes.", "On our structures, mostly of non-metals, VASP's single points repeated 133 of r²SCAN+rVV10's barriers to 0.008 eV on average (1% of their mean size), and 159 reaction energies to 0.012 eV (1%). A finer k-mesh moved such values by under 0.01 eV on average (under 1%), and by 0.17 eV at most.", "Energies are electronic ones, extrapolated to no smearing, with no zero-point, thermal or entropy terms and no spin–orbit coupling. They hold for this slab and coverage, and the slab's size wasn't varied for this case."], "doubts": ["Some of these results are doubtful; see the notes after them."], "reacting_bonds": {"site_and_mechanism": "at an OH bonded to three Zn, with that group's own hydrogen, from a start that also touches an OH bonded to three Zn", "bonds_to_form": ["H109–C124", "Ga115–O103"], "bonds_to_break": ["O103–H109", "Ga115–C124"], "pairs_that_the_search_drew_together": ["Ga115–O106"]}, "outcome": "Three saddles were found on the path.", "values": [{"quantity": "barrier", "definition": "The energy of saddle 3 less that of intermediate 2. It's the path's largest rise from a minimum to a later saddle.", "eV": {"r²SCAN+rVV10": 0.99, "HSE06-D3(BJ)": 1.07, "rev-vdW-DF2": 0.96, "RPBE": 1.05}, "agreement": "The slab's 3 methods with dispersion span 0.11 eV, or 11% of r²SCAN+rVV10's value.", "zero_point_term_to_add_eV": {"r²SCAN+rVV10": -0.13}}, {"quantity": "saddle's energy from the gas", "definition": "The energy of saddle 2 less that of the reactants apart. It's negative where the saddle lies below the gas's level. In rev-vdW-DF2 and RPBE, another of the path's saddles or minima gives a larger value, which is the one given.", "eV": {"r²SCAN+rVV10": -1.02, "HSE06-D3(BJ)": -1.05, "rev-vdW-DF2": -0.75, "RPBE": 0.54}, "agreement": "The slab's 3 methods with dispersion agree on the sign, and span 0.30 eV, or 29% of r²SCAN+rVV10's value. RPBE, without dispersion, has the opposite sign to r²SCAN+rVV10."}, {"quantity": "reverse barrier", "definition": "The energy of saddle 2 less that of the path's end. It's the largest such rise on the way back from the path's end. In rev-vdW-DF2 and RPBE, another of the path's saddles or minima gives a larger value, which is the one given.", "eV": {"r²SCAN+rVV10": 1.55, "HSE06-D3(BJ)": 1.53, "rev-vdW-DF2": 1.5, "RPBE": 1.5}, "agreement": "The slab's 3 methods with dispersion span 0.05 eV, or 3% of r²SCAN+rVV10's value.", "zero_point_term_to_add_eV": {"r²SCAN+rVV10": -0.04}}, {"quantity": "adsorption energy", "definition": "The energy of the adsorbed complex less that of the reactants apart. It's negative where the gas binds, before it reacts. Only places near the reacting sites were searched.", "eV": {"r²SCAN+rVV10": -1.79, "HSE06-D3(BJ)": -1.85, "rev-vdW-DF2": -1.41, "RPBE": 0.04}, "agreement": "The slab's 3 methods with dispersion agree on the sign, and span 0.44 eV, or 25% of r²SCAN+rVV10's value. RPBE, without dispersion, has the opposite sign to r²SCAN+rVV10."}, {"quantity": "reaction energy", "definition": "The energy of the products apart less that of the reactants apart. It's negative where the step releases energy. The surface after was relaxed from this path's end, and may not be in its lowest form.", "eV": {"r²SCAN+rVV10": -2.29, "HSE06-D3(BJ)": -2.32, "rev-vdW-DF2": -2.06, "RPBE": -1.35}, "agreement": "The slab's 3 methods with dispersion agree on the sign, and span 0.26 eV, or 11% of r²SCAN+rVV10's value. RPBE, without dispersion, has the same sign as r²SCAN+rVV10."}, {"quantity": "reaction energy to the lowest product found", "definition": "The same equation's energy, to the lowest product of a separate search over sites and conformers, which a learned potential proposed and DFT relaxed. No path to that product was calculated. This case's series take this value. Its route or site, before it relaxed: at an OH bonded to three Zn, with the proton of a neighbour, an OH bonded to three Zn. In it O103 is bonded to Ga115, Zn97, Zn92 and Zn95; O106 is bonded to H112, Ga115 and Zn102; Ga115 is bonded to O103, O106, C117 and C131. It's the lower of the two in r²SCAN+rVV10, but in RPBE the product of the plain reaction energy lies lower.", "eV": {"r²SCAN+rVV10": -2.44, "HSE06-D3(BJ)": -2.45, "rev-vdW-DF2": -2.16, "RPBE": -1.28}, "agreement": "The slab's 3 methods with dispersion agree on the sign, and span 0.29 eV, or 12% of r²SCAN+rVV10's value. RPBE, without dispersion, has the same sign as r²SCAN+rVV10."}, {"quantity": "reaction energy before anything leaves", "definition": "The energy of the path's end less that of the reactants apart.", "eV": {"r²SCAN+rVV10": -2.57, "HSE06-D3(BJ)": -2.59, "rev-vdW-DF2": -2.25, "RPBE": -0.96}, "agreement": "The slab's 3 methods with dispersion agree on the sign, and span 0.34 eV, or 13% of r²SCAN+rVV10's value. RPBE, without dispersion, has the same sign as r²SCAN+rVV10."}, {"quantity": "desorption energy of what leaves", "definition": "The energy of the products apart less that of the path's end. It includes the surface's relaxation afterwards, and no barrier to it was searched for.", "eV": {"r²SCAN+rVV10": 0.28, "HSE06-D3(BJ)": 0.27, "rev-vdW-DF2": 0.19, "RPBE": -0.38}, "agreement": "The slab's 3 methods with dispersion agree on the sign, and span 0.09 eV, or 32% of r²SCAN+rVV10's value. RPBE, without dispersion, has the opposite sign to r²SCAN+rVV10."}], "rate_constants": {"about": "log₁₀ of rates in s⁻¹ over one saddle at one site, by harmonic transition-state theory. Each takes its method's energies, and r²SCAN+rVV10's quantum vibrations of the atoms that the zero-point terms cover, with those under 50 cm⁻¹ raised to that. The spread is that of the methods with dispersion. It isn't the whole error, since tunnelling, other paths, anharmonic motion and the other atoms' entropy are left out. None is given where a barrier is too low for the theory, or from a molecule that the method binds by under 3kT. They haven't been checked against measurements, and aren't rates of growth or etching.", "tables": [{"of": "From intermediate 2 over saddle 3.", "rates": [{"celsius": 100, "log10_per_second": {"r²SCAN+rVV10": 0.9, "HSE06-D3(BJ)": -0.2, "rev-vdW-DF2": 1.3, "RPBE": 0.0}, "spread_in_decades": 1.5}, {"celsius": 200, "log10_per_second": {"r²SCAN+rVV10": 3.4, "HSE06-D3(BJ)": 2.5, "rev-vdW-DF2": 3.7, "RPBE": 2.7}, "spread_in_decades": 1.2}, {"celsius": 300, "log10_per_second": {"r²SCAN+rVV10": 5.0, "HSE06-D3(BJ)": 4.3, "rev-vdW-DF2": 5.3, "RPBE": 4.4}, "spread_in_decades": 1.0}, {"celsius": 400, "log10_per_second": {"r²SCAN+rVV10": 6.1, "HSE06-D3(BJ)": 5.5, "rev-vdW-DF2": 6.4, "RPBE": 5.6}, "spread_in_decades": 0.9}]}]}, "states": {"about": "All of these are r²SCAN+rVV10's, unless a key names another method. An atom's number is its place in the cell, and a bonded neighbour is any atom within about 1.3 times the sum of the covalent radii, which at a saddle can be a mere contact. Energies count from the surface before the step, with any arriving gas far away. An imaginary wavenumber is from DFT's curvature along a direction that the optimiser's model gave, so its size is a lower limit. Stiff vibrations are the harmonic ones above 1300 cm⁻¹, of the atoms around the reacting bonds alone. A slab's gap and edges are those of the whole thin slab at its k-points, surface states and underside included, so they aren't the material's own. Where a molecule has no bound empty level, its LUMO is a state of its box. The dipole is the whole cell's, and is positive where its positive end is on top.", "in_order": [{"state": "the surface before the step", "is": "a minimum", "lengths_Å": {"O103–H109": 0.96}, "stiff_vibrations_per_cm": [3830, 3832], "bonded_neighbours_Å": {"O103": "H109 0.96, Zn97 2.09, Zn92 2.20, Zn95 2.20", "O106": "H112 0.96, Zn102 2.09, Zn92 2.20, Zn94 2.21", "H109": "O103 0.96"}, "bader_charges_e": {"O103": -1.25, "O106": -1.25, "H109": 0.54}, "gap_eV": {"r²SCAN+rVV10": 1.57, "HSE06-D3(BJ)": 2.86}, "band_edges_from_the_vacuum_eV": {"r²SCAN+rVV10": {"highest_filled": -4.23, "lowest_empty": -2.67}, "HSE06-D3(BJ)": {"highest_filled": -4.99, "lowest_empty": -2.13}}, "dipole_e_Å": 0.35}, {"state": "the arriving gas", "is": "a molecule of GaC₆H₁₅", "lengths_Å": {"Ga115–C124": 1.97}, "stiff_vibrations_per_cm": [1439, 2997, 3033], "bonded_neighbours_Å": {"Ga115": "C131 1.97, C117 1.97, C124 1.97", "C124": "H129 1.10, H128 1.10, C123 1.53, Ga115 1.97"}, "bader_charges_e": {"Ga115": 1.26, "C124": -0.36}, "homo_lumo_gap_eV": {"r²SCAN+rVV10": 4.79, "HSE06-D3(BJ)": 5.53}}, {"state": "the adsorbed complex", "is": "a minimum off the path, the lowest that was found with the gas whole, which may lie at another site", "energy_eV": -1.79, "lengths_Å": {"Ga115–C124": 2.0, "Ga115–O106": 1.97, "Ga115–H112": 2.44}, "stiff_vibrations_per_cm": [1450, 2985, 3031, 3461, 3760], "bonded_neighbours_Å": {"O106": "H112 0.98, Zn102 1.97, Ga115 1.97", "H112": "O106 0.98", "Ga115": "O106 1.97, C124 2.00, C117 2.01, C131 2.02", "C124": "H128 1.10, H129 1.10, C123 1.53, Ga115 2.00"}, "bader_charges_e": {"O106": -1.29, "H112": 0.6, "Ga115": 1.41, "C124": -0.33, "sum over the atoms from the gas": -0.12}, "gap_eV": {"r²SCAN+rVV10": 1.29, "HSE06-D3(BJ)": 2.3}, "dipole_e_Å": -0.5, "other_bonds_since_the_reactants": "Zn91–O105, Zn92–O106 and Zn94–O106 parted"}, {"state": "the path's start", "is": "a minimum", "energy_eV": -1.55, "lengths_Å": {"H109–C124": 3.48, "Ga115–O103": 1.98, "O103–H109": 0.96, "Ga115–C124": 2.04, "Ga115–O106": 3.45}, "other_bonds_since_the_reactants": "Zn95–O103 and Zn97–O103 parted"}, {"state": "saddle 1", "is": "a saddle", "energy_eV": -1.02, "lengths_Å": {"H109–C124": 3.46, "Ga115–O103": 1.95, "O103–H109": 0.96, "Ga115–C124": 2.23, "Ga115–O106": 3.1}, "angles_deg": {"O103–H109–C124": 59, "Ga115–C124–H109": 44, "H109–O103–Ga115": 109, "C124–Ga115–O103": 95}, "imaginary_wavenumber_per_cm": 257, "stiff_vibrations_per_cm": [1413, 3000, 3137, 3750, 3799], "bonded_neighbours_Å": {"O103": "H109 0.96, Ga115 1.95, Zn92 1.99", "O106": "H112 0.96, Zn102 1.94, Zn92 2.20", "H109": "O103 0.96", "Ga115": "O103 1.95, C131 1.98, C117 1.99, C124 2.23", "C124": "H129 1.09, H128 1.10, C123 1.52, Zn97 2.15, Ga115 2.23"}, "bader_charges_e": {"O103": -1.23, "O106": -1.26, "H109": 0.55, "Ga115": 1.43, "C124": -0.51}, "gap_eV": {"r²SCAN+rVV10": 1.34, "HSE06-D3(BJ)": 2.28}, "dipole_e_Å": -0.35, "other_bonds_since_the_reactants": "Zn97–C124 formed, and Zn91–O105, Zn94–O106, Zn95–O103 and Zn97–O103 parted"}, {"state": "intermediate 1", "is": "a minimum", "energy_eV": -1.06, "lengths_Å": {"H109–C124": 3.51, "Ga115–O103": 1.91, "O103–H109": 0.96, "Ga115–C124": 2.49, "Ga115–O106": 3.06}, "other_bonds_since_the_reactants": "Zn97–C124 formed, and Zn91–O105, Zn94–O106, Zn95–O103 and Zn97–O103 parted"}, {"state": "saddle 2", "is": "a saddle", "energy_eV": -1.02, "lengths_Å": {"H109–C124": 3.71, "Ga115–O103": 1.9, "O103–H109": 0.96, "Ga115–C124": 2.72, "Ga115–O106": 2.63}, "angles_deg": {"O103–H109–C124": 67, "Ga115–C124–H109": 40, "H109–O103–Ga115": 110, "C124–Ga115–O103": 95}, "imaginary_wavenumber_per_cm": 48, "stiff_vibrations_per_cm": [1469, 2946, 3015, 3690, 3794], "bonded_neighbours_Å": {"O103": "H109 0.96, Ga115 1.90, Zn92 2.02", "O106": "H112 0.97, Zn102 1.96, Zn92 2.29", "H109": "O103 0.96", "Ga115": "O103 1.90, C131 1.97, C117 1.99", "C124": "H129 1.10, H128 1.10, C123 1.52, Zn97 2.02"}, "bader_charges_e": {"O103": -1.23, "O106": -1.26, "H109": 0.55, "Ga115": 1.47, "C124": -0.32}, "gap_eV": {"r²SCAN+rVV10": 1.36, "HSE06-D3(BJ)": 2.34}, "dipole_e_Å": -0.17, "other_bonds_since_the_reactants": "Zn97–C124 formed, and Zn91–O105, Zn94–O106, Zn95–O103 and Zn97–O103 parted"}, {"state": "intermediate 2", "is": "a minimum", "energy_eV": -2.36, "lengths_Å": {"H109–C124": 2.33, "Ga115–O103": 1.92, "O103–H109": 0.97, "Ga115–C124": 3.99, "Ga115–O106": 1.93}, "stiff_vibrations_per_cm": [1457, 2943, 3030, 3350, 3741], "bonded_neighbours_Å": {"O103": "H109 0.97, Ga115 1.92, Zn92 1.97", "O106": "H112 0.98, Ga115 1.93, Zn102 1.99", "H109": "O103 0.97", "Ga115": "O103 1.92, O106 1.93, C117 1.97, C131 2.00", "C124": "H128 1.10, H129 1.10, C123 1.53, Zn97 2.01"}, "bader_charges_e": {"O103": -1.26, "O106": -1.3, "H109": 0.57, "Ga115": 1.55, "C124": -0.28}, "gap_eV": {"r²SCAN+rVV10": 1.35, "HSE06-D3(BJ)": 2.31}, "dipole_e_Å": -0.43, "other_bonds_since_the_reactants": "Zn97–C124 formed, and Zn91–O105, Zn92–O106, Zn94–O106, Zn95–O103 and Zn97–O103 parted"}, {"state": "saddle 3", "is": "a saddle", "energy_eV": -1.37, "lengths_Å": {"H109–C124": 1.34, "Ga115–O103": 1.87, "O103–H109": 1.37, "Ga115–C124": 3.43, "Ga115–O106": 1.97}, "angles_deg": {"O103–H109–C124": 161, "Ga115–C124–H109": 41, "H109–O103–Ga115": 105, "C124–Ga115–O103": 51}, "imaginary_wavenumber_per_cm": 1178, "stiff_vibrations_per_cm": [1380, 1398, 1583, 2976, 3050, 3475], "bonded_neighbours_Å": {"O103": "Ga115 1.87, Zn92 1.91", "O106": "H112 0.98, Zn102 1.97, Ga115 1.97", "H109": "C124 1.34", "Ga115": "O103 1.87, O106 1.97, C117 1.98, C131 2.02", "C124": "H129 1.09, H128 1.10, H109 1.34, C123 1.53, Zn97 2.22"}, "bader_charges_e": {"O103": -1.27, "O106": -1.29, "H109": 0.38, "Ga115": 1.55, "C124": -0.34}, "gap_eV": {"r²SCAN+rVV10": 1.15, "HSE06-D3(BJ)": 2.08}, "dipole_e_Å": -0.51, "other_bonds_since_the_reactants": "Zn97–C124 formed, and Zn91–O105, Zn92–O106, Zn94–O106, Zn95–O103 and Zn97–O103 parted"}, {"state": "the path's end", "is": "a minimum", "energy_eV": -2.57, "lengths_Å": {"H109–C124": 1.1, "Ga115–O103": 1.89, "O103–H109": 3.13, "Ga115–C124": 4.71, "Ga115–O106": 1.98}, "stiff_vibrations_per_cm": [1393, 1486, 1492, 2994, 3048, 3091, 3623], "bonded_neighbours_Å": {"O103": "Ga115 1.89, Zn97 2.00, Zn92 2.06", "O106": "H112 0.97, Ga115 1.98, Zn102 1.98", "H109": "C124 1.10", "Ga115": "O103 1.89, O106 1.98, C117 1.97, C131 2.01", "C124": "H129 1.09, H109 1.10, H128 1.10, C123 1.52"}, "bader_charges_e": {"O103": -1.29, "O106": -1.28, "H109": 0.0, "Ga115": 1.54, "C124": 0.04}, "gap_eV": {"r²SCAN+rVV10": 1.45, "HSE06-D3(BJ)": 2.47}, "dipole_e_Å": -0.32, "other_bonds_since_the_reactants": "Zn91–O105, Zn92–O106 and Zn94–O106 parted"}, {"state": "the surface after the step", "is": "a minimum", "lengths_Å": {"Ga115–O103": 1.89, "Ga115–O106": 1.97}, "stiff_vibrations_per_cm": [3690], "bonded_neighbours_Å": {"O103": "Ga115 1.89, Zn92 2.02, Zn97 2.04, Zn95 2.27", "O106": "H112 0.97, Zn102 1.97, Ga115 1.97", "Ga115": "O103 1.89, O106 1.97, C131 1.98, C117 2.00"}, "bader_charges_e": {"O103": -1.29, "O106": -1.29, "Ga115": 1.54}, "gap_eV": {"r²SCAN+rVV10": 1.51, "HSE06-D3(BJ)": 2.56}, "band_edges_from_the_vacuum_eV": {"r²SCAN+rVV10": {"highest_filled": -5.25, "lowest_empty": -3.74}, "HSE06-D3(BJ)": {"highest_filled": -5.85, "lowest_empty": -3.29}}, "dipole_e_Å": -0.32, "other_bonds_since_the_reactants": "Zn91–O105, Zn92–O106 and Zn94–O106 parted"}, {"state": "the leaving gas", "is": "a molecule of C₂H₆", "lengths_Å": {"H109–C124": 1.09}, "stiff_vibrations_per_cm": [1407, 1502, 1503, 3035, 3094, 3094], "bonded_neighbours_Å": {"H109": "C124 1.09", "C124": "H109 1.09, H129 1.09, H128 1.09, C123 1.52"}, "bader_charges_e": {"H109": -0.02, "C124": 0.06}, "homo_lumo_gap_eV": {"r²SCAN+rVV10": 8.37, "HSE06-D3(BJ)": 8.77}}]}, "structures": {"about": "Positions in Å of the reacting groups and the atoms that hold them, with the vacuum along +z. The slab is periodic in its plane, so two bonded atoms may be printed a cell apart. The minima and saddles are r²SCAN+rVV10's.", "the path's start": "Zn92 0.78 7.89 15.70; Zn94 0.68 4.75 15.59; Zn97 -2.01 9.61 15.18; Zn102 -1.85 6.39 15.36; O103 1.12 8.45 17.57; O106 -0.36 6.20 16.69; H109 1.75 9.17 17.60; H112 -0.39 6.30 17.65; Ga115 -0.28 8.81 18.93; C116 1.00 11.45 19.55; C117 0.70 10.07 20.13; H118 1.67 12.06 20.17; H119 1.47 11.40 18.56; H120 0.08 12.03 19.43; H121 0.16 10.18 21.07; H122 1.64 9.57 20.40; C123 -2.77 10.51 18.38; C124 -1.69 9.64 17.73; H125 -2.33 11.31 18.98; H126 -3.45 10.99 17.66; H127 -3.40 9.91 19.05; H128 -2.14 8.78 17.21; H129 -1.08 10.25 17.04; C130 -2.31 6.69 19.46; C131 -0.86 7.08 19.75; H132 -3.00 7.48 19.79; H133 -2.50 6.55 18.39; H134 -2.62 5.77 19.96; H135 -0.18 6.26 19.50; H136 -0.73 7.20 20.83", "saddle 1": "Zn92 0.71 7.84 15.74; Zn94 0.70 4.71 15.47; Zn97 -1.94 9.62 15.48; Zn102 -1.92 6.47 15.32; O103 1.30 8.37 17.58; O106 -0.73 6.60 16.85; H109 1.91 9.11 17.52; H112 -0.67 5.79 17.38; Ga115 -0.01 8.73 18.97; C116 1.06 11.52 19.40; C117 0.88 10.16 20.05; H118 1.70 12.20 19.97; H119 1.49 11.46 18.39; H120 0.09 12.02 19.30; H121 0.36 10.26 21.00; H122 1.86 9.73 20.30; C123 -2.60 10.35 18.38; C124 -1.52 9.62 17.59; H125 -2.36 10.51 19.44; H126 -2.82 11.33 17.95; H127 -3.53 9.78 18.35; H128 -1.56 8.54 17.43; H129 -0.64 10.19 17.29; C130 -2.25 6.97 19.77; C131 -0.73 7.15 19.90; H132 -2.79 7.84 20.17; H133 -2.54 6.85 18.72; H134 -2.61 6.09 20.31; H135 -0.21 6.26 19.53; H136 -0.46 7.24 20.96", "saddle 2": "Zn92 0.73 7.88 15.64; Zn94 0.71 4.69 15.43; Zn97 -1.96 9.62 15.57; Zn102 -1.91 6.53 15.35; O103 1.44 8.16 17.51; O106 -0.75 6.68 16.92; H109 1.96 8.97 17.56; H112 -0.64 5.80 17.30; Ga115 0.16 8.13 18.92; C116 0.93 11.03 19.42; C117 0.70 9.67 20.06; H118 1.39 11.75 20.10; H119 1.56 10.98 18.53; H120 -0.03 11.47 19.10; H121 -0.02 9.76 20.89; H122 1.63 9.32 20.52; C123 -2.56 10.49 18.45; C124 -1.70 9.58 17.57; H125 -2.30 10.45 19.51; H126 -2.48 11.54 18.13; H127 -3.62 10.21 18.36; H128 -1.82 8.52 17.83; H129 -0.64 9.88 17.64; C130 -1.96 6.37 19.92; C131 -0.44 6.50 19.84; H132 -2.41 7.24 20.41; H133 -2.40 6.29 18.92; H134 -2.27 5.49 20.49; H135 -0.01 5.62 19.35; H136 -0.01 6.54 20.85", "saddle 3": "Zn92 0.81 8.11 15.53; Zn94 0.76 4.70 15.44; Zn97 -1.94 9.54 15.43; Zn102 -1.92 6.45 15.44; O103 0.21 8.67 17.25; O106 -1.31 6.20 17.30; H109 -1.06 9.17 17.24; H112 -1.12 5.24 17.36; Ga115 0.10 7.14 18.31; C116 -0.09 8.83 20.71; C117 -0.58 7.49 20.14; H118 -0.48 9.03 21.71; H119 1.00 8.86 20.77; H120 -0.39 9.66 20.06; H121 -1.68 7.45 20.14; H122 -0.27 6.67 20.80; C123 -2.61 10.90 18.10; C124 -2.31 9.48 17.62; H125 -3.39 10.93 18.86; H126 -1.72 11.36 18.53; H127 -2.94 11.57 17.29; H128 -3.22 9.02 17.22; H129 -2.11 8.85 18.49; C130 2.36 5.53 19.46; C131 1.82 6.08 18.15; H132 2.51 6.32 20.20; H133 1.65 4.82 19.91; H134 3.31 5.00 19.35; H135 1.70 5.25 17.44; H136 2.55 6.76 17.69", "the path's end": "Zn92 0.75 8.17 15.38; Zn94 0.69 4.73 15.45; Zn97 -1.80 9.55 15.39; Zn102 -1.99 6.47 15.35; O103 -0.27 9.41 16.68; O106 -1.41 6.71 17.23; H109 -2.48 11.35 17.77; H112 -1.11 5.82 17.49; Ga115 -0.36 8.15 18.09; C116 -0.82 10.18 20.12; C117 -1.43 8.88 19.58; H118 -1.45 10.66 20.88; H119 0.15 9.99 20.59; H120 -0.66 10.90 19.32; H121 -2.44 9.06 19.19; H122 -1.53 8.14 20.38; C123 -3.05 13.30 18.56; C124 -3.30 11.83 18.31; H125 -3.89 13.78 19.08; H126 -2.16 13.45 19.18; H127 -2.89 13.86 17.63; H128 -4.21 11.67 17.72; H129 -3.43 11.27 19.24; C130 1.91 7.14 19.74; C131 1.48 7.37 18.29; H132 1.94 8.07 20.30; H133 1.21 6.47 20.26; H134 2.91 6.68 19.82; H135 1.52 6.42 17.73; H136 2.20 8.04 17.79"}, "notes_on_the_results": {"doubts": ["The barrier counts from a well 0.57 eV below the whole adsorbed gas, in which a ligand has passed to the surface (Zn97–C124 formed). It isn't that of a direct exchange."]}, "run_times": ["search for the step's paths with the learned potential PET-MAD and D3(BJ) (136 atoms): 9,823 s on 16 vCPUs (AMD EPYC).", "first guesses at the step's saddles with the learned potential PET-MAD and D3(BJ) (136 atoms): 553 s on 16 vCPUs (AMD EPYC).", "searches for saddles and their ends with a learned potential, and not DFT, 3 runs (136 atoms): 42 to 226 s each on one shared H100.", "turning groups about their bonds, with no energies: 3 s on 4 vCPUs (AMD EPYC).", "relaxations with a learned potential, and not DFT, 2 runs (128 to 136 atoms): 58 to 64 s each on one shared H100.", "checks of the proposed structures with the learned potential PET-MAD and D3(BJ), 2 runs (136 atoms): 51 to 382 s each on 8 vCPUs (AMD EPYC, Intel Xeon).", "r²SCAN+rVV10 relaxation in our DFT code, with the learned potential PET-MAD choosing the steps, 10 runs (114 to 136 atoms): 33 to 100 s each on 16 vCPUs (AMD EPYC, Intel Xeon).", "r²SCAN+rVV10 single point in our DFT code, with a search for lower electronic states, 17 runs (114 to 136 atoms): 41 to 182 s each on 16 vCPUs (AMD EPYC, AMD EPYC 9755, Intel Xeon).", "r²SCAN+rVV10 relaxation of a molecule in our DFT code, with the learned potential PET-MAD choosing the steps, 3 runs (8 to 22 atoms): 36 to 49 s each on 8 vCPUs (AMD EPYC, Intel Xeon).", "r²SCAN+rVV10 single point of a molecule in our DFT code, with a search for lower electronic states, 3 runs (8 to 22 atoms): 23 to 35 s each on 8 vCPUs (AMD EPYC, Intel Xeon).", "r²SCAN+rVV10 search for saddles and their ends in our DFT code, with the learned potential PET-MAD choosing the steps (136 atoms): 4,586 s on 16 vCPUs (Intel Xeon).", "search for the lowest product with the learned potential PET-MAD and D3(BJ) (136 atoms): 657 s on 16 vCPUs (AMD EPYC).", "rev-vdW-DF2 single point in our DFT code, with a search for lower electronic states, 2 runs (114 to 128 atoms): 48 to 73 s each on 16 vCPUs (AMD EPYC, Intel Xeon).", "RPBE single point in our DFT code, with a search for lower electronic states, 2 runs (114 to 128 atoms): 33 s each on 16 vCPUs (AMD EPYC, Intel Xeon).", "HSE06-D3(BJ) single point in our DFT code, with a search for lower electronic states (128 atoms): 254 s on 16 vCPUs (AMD EPYC).", "ωB97M-V single point in our DFT code, with a search for lower electronic states (128 atoms): 1,762 s on 16 vCPUs (Intel Xeon).", "rev-vdW-DF2 single point of a molecule in our DFT code, with a search for lower electronic states, 2 runs (8 to 22 atoms): 20 to 25 s each on 8 vCPUs (AMD EPYC).", "RPBE single point of a molecule in our DFT code, with a search for lower electronic states, 2 runs (8 to 22 atoms): 14 to 16 s each on 8 vCPUs (AMD EPYC).", "HSE06-D3(BJ) single point of a molecule in our DFT code, with a search for lower electronic states (22 atoms): 9 s on one H200.", "HSE06-D3(BJ) single point of a molecule in our DFT code, with a search for lower electronic states (8 atoms): 25 s on 8 vCPUs (AMD EPYC).", "HSE06-D3(BJ) single point in our DFT code, with a search for lower electronic states (114 atoms): 16 s on one H200.", "rev-vdW-DF2 single points on 7 structures in our DFT code, with a search for lower electronic states (136 atoms): 253 s on 16 vCPUs (AMD EPYC).", "RPBE single points on 7 structures in our DFT code, with a search for lower electronic states (136 atoms): 632 s on 16 vCPUs (Intel Xeon).", "HSE06-D3(BJ) single points on 7 structures in our DFT code, with a search for lower electronic states (136 atoms): 3,452 s on 16 vCPUs (Intel Xeon).", "r²SCAN+rVV10 force constants by finite differences in our DFT code, 8 runs (114 to 136 atoms): 464 to 1,301 s each on 16 vCPUs (AMD EPYC, Intel Xeon, Intel Xeon 6975P-C).", "r²SCAN+rVV10 force constants by finite differences in our DFT code, 2 runs (8 to 22 atoms): 143 to 482 s each on 8 vCPUs (AMD EPYC, Intel Xeon)."]}